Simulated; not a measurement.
{"formula": "GdAl0.625Ga0.375O3", "space_group": "Pnma", "property": "random alloy", "of": {"alloy": "GdAl1-xGaxO3", "x": 0.375}, "method": {"name": "r²SCAN on a special quasirandom cell of 80 atoms, at 0 K and without the entropy of mixing; the gap is HSE06's without spin–orbit coupling, from that cell's highest filled level to its lowest empty one", "program": "The DFT code, and icet 4.0 for the arrangement"}, "notes": ["The gap is that of one small arrangement, whose outermost levels may lie on a few atoms, so it can differ in a larger cell.", "r²SCAN can choose the wrong magnetic order for an end member, or give one to a crystal that really has none.", "The distances are means over each shared site's 6 nearest atoms.", "Our list of phases has no other structure of this formula, so none was compared."], "structure": {"cell": {"a": 5.398, "b": 7.512, "c": 5.278}, "sites": [["Gd", "4c", 0.049, 0.25, 0.4886], [{"Al": 0.625, "Ga": 0.375}, "4a", 0, 0, 0], ["O", "4c", 0.4793, 0.25, 0.5829], ["O", "8d", 0.2084, 0.5439, 0.7085]], "relaxed_in": "r²SCAN", "starting_structure": "one between the relaxed GdAlO3 and GdGaO3, both begun in the structure of GdAlO3, which is a measured one from the Crystallography Open Database"}, "values": {"band_gap_eV": 6.93, "mixing_energy_meV_per_atom": 6.3, "interaction_parameter_eV_per_shared_site": 0.134, "formation_energy_eV_per_atom": -3.332, "net_spin_moment_μB_per_atom": 0.0, "mean_sizes_of_spin_moments_in_atomic_spheres_μB": {"Gd": 6.86}, "density_g_per_cm3": 7.71, "volume_Å3_per_atom": 10.7, "volume_above_vegards_law_percent": 0.2, "mean_nearest_neighbour_distances_Å": {"Al–O": 1.92, "Ga–O": 1.97}}, "ground_state": {"method": "r²SCAN", "program": "dft", "energy_above_hull_meV_per_atom": 16}, "notes_on_the_results": {"notes": ["Among measured and predicted phases the hull is of GdAlO3 (Pnma), Gd3Ga5O12 (Ia-3d) and Gd3GaO6 (Cmc2_1), and lies 10 meV per atom below the end members in this structure, from which the mixing energy is taken.", "The cell's spins were started in the antiferromagnetic order that was found for GdAlO3. No other start was tried, so a lower state may exist, and a real alloy's spins may be disordered. The mixing energy is taken from each end member's own lowest state, which for GdGaO3 is antiferromagnetic.", "The structure is the supercell's average, in GdAlO3's symmetry, and the atoms lie up to 0.06 Å from its sites. A learned potential took the relaxation's first steps, and DFT finished it.", "The formation energy is relative to ferromagnetic hcp Gd, fcc Al, α-Ga and O₂ molecules."], "on_the_method": {"known_error": "In our tests on 19 crystals other than halides to which it gave over 6 eV, HSE06 missed the measured gap, mostly an edge of absorption, by 0.65 eV on average, and was usually too narrow."}}, "run_times": {"this_property": ["r²SCAN single point, 23 runs (20 atoms, spin-polarised): from 13 s (54 k-points, light settings) to 69 s (200 k-points) on 4 vCPUs, summing to 8.6 min.", "r²SCAN single point, 22 runs (spin-polarised): from 7 s (40 atoms, 3×3×3 k-mesh, light settings) to 4.0 min (80 atoms, 48 k-points) on 16 vCPUs (AMD EPYC), summing to 9.3 min.", "r²SCAN relaxation, 4 runs (spin-polarised): from 8 s (20 atoms, 54 k-points, 6 steps) to 4.0 min (80 atoms, 3×3×3 k-mesh, 4 steps) on 16 vCPUs (AMD EPYC), summing to 4.6 min.", "r²SCAN single point with band energies, 5 runs (spin-polarised): from 32 s (20 atoms, 200 k-points, bands at 81 k-points) to 5.9 min (80 atoms, 48 k-points, bands at 37 k-points) on 16 vCPUs (AMD EPYC), summing to 13 min.", "r²SCAN single point with band energies, 2 runs (20 atoms, 200 k-points, spin-polarised): 1.7 min (bands at 22 k-points) and 2.5 min (bands at 18 k-points) on 4 vCPUs (Intel Xeon Platinum 8488C).", "The learned potential PET-OMat, first guess at the structure, which DFT may not use (20 atoms): 8 s on 4 vCPUs (Intel Xeon).", "The learned potential PET-OMat, relaxations of the shaken end members, with the choice of their supercell (80 atoms): 21 s on 4 vCPUs (Intel Xeon).", "icet and the learned potential PET-OMat, search for a special quasirandom structure, and its relaxation to start DFT from (80 atoms): 25 s on 4 vCPUs (Intel Xeon).", "HSE06 single point with band energies (80 atoms, 8 k-points, bands at 1 k-point, spin-polarised): 4.1 min on 32 vCPUs (AMD EPYC).", "Together these used 10 vCPU-hours.", "Its runs, timed or not, include those on its pure end members."]}}